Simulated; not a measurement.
{"formula": "Bi3RuO7", "space_group": "C222_1", "property": "piezoelectric response", "method": {"name": "r²SCAN, from the Berry phases and stresses of strained cells, the Born charges and the vibrations at Γ, at 0 K", "program": "dft", "known_error": "In our tests of r²SCAN on three crystals like wurtzite, d₃₃ was 2 to 20% from the measured one, and a soft crystal's coefficients, or those whose electrons' and atoms' parts largely cancel, can be much further off; none of those tests was on a magnet."}, "notes": ["The values leave out spin–orbit coupling.", "The remaining notes are on the crystal's structure and ground state.", "The magnetic orders were compared without spin–orbit coupling, which is strong on Ru, and can change which is lowest.", "r²SCAN can choose the wrong magnetic order, or give one to a crystal that really has none."], "caution": "Some of these results are doubtful; see the notes after them.", "structure": {"cell": {"a": 7.784, "b": 10.733, "c": 7.5}, "sites": [["Bi", "4a", 0.0438, 0, 0], ["Bi", "8c", 0.2354, 0.2629, 0.7585], ["Ru", "4a", 0.5012, 0, 0], ["O", "4b", 0, 0.1358, 0.25], ["O", "4b", 0, 0.5527, 0.25], ["O", "4b", 0, 0.862, 0.25], ["O", "8c", 0.1684, 0.3715, 0.0389], ["O", "8c", 0.1983, 0.3816, 0.4671]], "relaxed_in": "r²SCAN", "starting_structure": "a calculated one from the Alexandria database"}, "values": {"largest_longitudinal_e_C_per_m2": null, "largest_longitudinal_d_pC_per_N": null, "largest_shear_d_pC_per_N": null, "size_of_hydrostatic_d_pC_per_N": null, "largest_longitudinal_g_mV_m_per_N": null, "largest_thickness_coupling_k2_percent": null, "largest_shear_thickness_coupling_k2_percent": null, "largest_clamped_film_e31f_C_per_m2": null, "largest_harvesting_figure_GPa": null, "e_C_per_m2": null, "d_pC_per_N": null}, "ground_state": {"method": "r²SCAN", "program": "dft", "energy_above_hull_meV_per_atom": 14, "magnetic_order": "antiferromagnetic"}, "notes_on_the_results": {"notes": ["No reliable coefficients were found. A vibration at Γ is imaginary, at 121i cm⁻¹, so in r²SCAN the crystal would distort, unless zero-point motion or heat holds it. The response to a strain is given only at a minimum. That vibration's kinetic energy is 86% O and 13% Bi. Moving the atoms along the vibration at 121i cm⁻¹ would lower the space group to P2_1.", "The remaining notes are on the crystal's structure and ground state.", "The ground state's band edges weren't searched for again with spin–orbit coupling, so its gap with that may be too wide.", "Without a U, the gap in r²SCAN of a compound with moments on an open d shell can be several times too narrow."]}, "run_times": {"this_property": ["r²SCAN finite-difference Γ-point phonons with their ground state (44 atoms, 72 k-points, spin-polarised): 2.6 h on 16 vCPUs (AMD EPYC).", "r²SCAN single point with Berry-phase polarisation, 34 runs (44 atoms, 100 k-points, spin-polarised): 6.8 to 20 min each on 16 vCPUs (AMD EPYC), summing to 7.0 h.", "HSE06 single point (44 atoms, 18 k-points, spin-polarised): 3.5 min on 16 vCPUs (AMD EPYC).", "HSE06 DFPT permittivity and Born charges with their ground state (44 atoms, 18 k-points, spin-polarised): 15 h on 32 vCPUs (AMD EPYC).", "PBEsol+U single point, 7 runs (44 atoms, spin-polarised): from 17 s (3×3×3 k-mesh) to 34 s (72 k-points) on 16 vCPUs (AMD EPYC), summing to 2.6 min.", "PBEsol+U search for the lowest filling of the orbitals (44 atoms, 4 k-points, spin-polarised, light settings): 70 s on 4 vCPUs (AMD EPYC).", "PBEsol+U single point with band energies, 3 runs (44 atoms, 72 k-points, spin-polarised): from 58 s (bands at 17 k-points) to 2.1 min (bands at 73 k-points) on 16 vCPUs (AMD EPYC), summing to 4.2 min.", "PBEsol+U DFPT permittivity and Born charges with their ground state (44 atoms, 72 k-points, 800-point k-mesh for the field's response in a reduced basis, spin-polarised): 78 min on 32 vCPUs (Intel Xeon).", "Together these used 693 vCPU-hours."]}}